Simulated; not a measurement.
{"formula": "Ba2Ca3Rh2", "space_group": "C2/m", "property": "orbital make-up of the electronic states", "method": {"name": "r²SCAN, with Löwdin's projections of the states", "program": "our DFT code", "known_error": "In our tests on 61 crystals, our DFT code and VASP agreed within 0.05 eV on a centre and 1 point on a share nine times in ten, but another choice of orbitals often changes a share by 10 to 60% of itself, and typically moves a centre by 0.1 eV, or by 0.3 for an early metal's d and 0.7 for a metal's p."}, "notes": ["Our DFT code projects the states on free atoms' orbitals, made orthogonal by Löwdin's method, and our own script averages over energy, so counts and shares are approximate.", "A shell's centre is the mean energy of the middle 80% of its filled states, over all its element's atoms, and its marks are the means around their 10% and 90% points. Its count includes its share of the bonds, so a formally empty shell has one too.", "Energies are from the Fermi level, and states are counted down to −12 eV, or −17 for Ba 5p. A shell may have gaps between its marks, so its centre is a mean and needn't be a level. Weight in a distant band can pull a mark far out, and the centre too.", "Densities of states are of both spins, and are converged to about 5%, except beside narrow peaks and in dips. Those at the Fermi level are averaged over about 0.1 eV, so beside a steep edge they take in its tail.", "The rest of the states lies in shells that aren't named, such as most elements' outer s, or in no orbital, as between the atoms. Most metals' empty p shells aren't projected on, so their neighbours' counts and shares take in part of that weight.", "The empty d shells of Ba and Ca are projected on for the shares, and not for the counts.", "The d shells of Ba and Ca are wide enough to take in part of the neighbours' states, so their weight at the Fermi level can be too high.", "These states are calculated without spin–orbit coupling, which would split Ba 5p."], "structure": {"cell": {"a": 13.041, "b": 4.125, "c": 9.386, "beta": 114.89}, "sites": [["Ba", "4i", 0.3288, 0, 0.2061], ["Ca", "2a", 0, 0, 0], ["Ca", "4i", 0.1316, 0, 0.4178], ["Rh", "4i", 0.3318, 0, 0.7738]], "relaxed_in": "r²SCAN", "starting_structure": "a calculated one from the Alexandria database"}, "values": {"filled_shells": {"Ba 5p": {"electrons_per_atom": 6.0, "centre_eV": -13.81, "lower_mark_eV": -14.1, "upper_mark_eV": -13.6}, "Rh 4d": {"electrons_per_atom": 9.1, "centre_eV": -1.61, "lower_mark_eV": -2.0, "upper_mark_eV": -1.2}}, "states_at_the_fermi_level_per_eV_per_atom": 0.56, "mean_states_per_eV_per_atom_in_ranges_from_the_fermi_level": {"−1.5 to 0 eV": 1.02, "−0.3 to 0 eV": 0.64, "0 to 0.3 eV": 0.39, "0 to 1.5 eV": 0.85}, "shares_at_the_fermi_level_percent": {"Ba 5d": 33, "Ca 3d": 24, "Rh 4d": 12, "the rest": 32}, "states_at_the_fermi_level_per_eV_per_atom_of_its_element": {"Ba 5d": 0.64, "Ca 3d": 0.31, "Rh 4d": 0.23}}, "ground_state": {"method": "r²SCAN", "program": "our DFT code", "energy_above_hull_meV_per_atom": 66, "magnetic_order": "none"}, "notes_on_the_results": {"notes": ["Within 1.5 eV of the Fermi level the density of states, per eV and atom and averaged over about 0.1 eV, is highest (4.59) at the lower end of that range. Within 1.5 eV of the Fermi level it is lowest (0.30) at −0.80 eV."]}, "run_times": {"this_property": ["Our DFT code, r²SCAN single point with density of states, 2 runs (7 atoms, 10×10×10 k-mesh, 18×18×18 k-mesh for the density of states): 81 to 98 s each on 16 vCPUs (AMD EPYC).", "Of these, the runs added for the analysis of the shells (methods run: r²SCAN) used 22 vCPU-minutes.", "Of these, the runs added for the analysis of the Fermi level (methods run: r²SCAN) used 26 vCPU-minutes.", "A calculation may also rest on runs that weren't added for it."]}}